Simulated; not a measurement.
{"material": "bilayer AgBiP₂S₆", "family": "van der Waals bilayers", "design": {"layer": "AgBiP2S6"}, "joint": "bilayer AgBiP₂S₆", "method": "Two layers in vacuum, at 0 K, with their atoms and lattice relaxed in r²SCAN+rVV10 (PAW, 500 eV, and 700 eV for the lattice). They are also pressed up to 1.2 Å closer and relaxed again, and the lower minimum is kept. Stiffnesses are those between the layers' centres of mass, with each plane of atoms free to move as a whole, and that for shear is the mean of two directions. The parted layers keep the joint's lattice. Where a crystal has two unlike gaps that alternate, only one is calculated. Band gaps are found on a k-mesh, where any spin–orbit shift is r²SCAN's, and any shift to HSE06 is interpolated from a mesh that may be coarser. Energies and forces have no spin–orbit coupling or dipole correction. No other stacking, magnetic order or charge-density wave is sought.", "check_against_measurements": {"summary": "Against the shear modes of few-layer graphene, hBN and 18 stacks of chalcogenides, measured by Raman scattering or pump and probe, the mean shear stiffness was 38% off in a change between two of them, and it met the check's bar only without Bi₂Te₃ (Zhao et al., 2014), which had been set aside beforehand. It was too low in every case, and by 26 to 62% in the tellurides, among them MnBi₂Te₄ (Bartram et al., 2022), the only magnet or ternary, and one crystal's softer direction was threefold off (Froehlicher et al., 2017). Against breathing modes the normal stiffness was too low in 17 of 20 crystals, and most of its error is from Bi₂Te₃ and MnBi₂Te₄, whose measurements others contradict. The gap was 0.15 Å wider on average than 26 bulk crystals' (Crystallography Open Database), or 0.08 Å without the four whose outermost atoms are pnictogens. The work of separation missed its bar, and at 0.19 J/m² off in a change did no better than predicting none.", "properties": {"shear stiffness": {"bar": "met", "least_change_taken_as_resolved": "40%"}, "normal stiffness": {"bar": "missed, with an error in a change of 76% on all 20 crystals, against a bar of 28%, and 104% for predicting no change", "least_change_taken_as_resolved": "80%"}, "gap between the layers": {"bar": "missed, with an error in a change of 0.33 Å, against a bar of 0.15, and 0.64 for predicting no change", "least_change_taken_as_resolved": "0.35 Å"}}, "failed": {"work of separation": "an error in a change of 0.19 J/m², against a bar of 0.10 and 0.19 for predicting no change"}}, "start": "The layers began as they lie in a library's structure of the crystal, in space group 2, which a learned potential had relaxed. Their gap began at 1.68 Å. Once relaxed, they were pressed 0.8 Å closer and relaxed again, which led to the same energy, within 0.002 J/m².", "spins": "The calculation has no spin polarisation.", "k_mesh": [10, 5], "values": {"normal_stiffness_GPa_per_nm": 58.8, "breathing_mode_per_cm": 40.1, "breathing_mode_share_of_rigid_motion": 0.56, "shear_stiffness_GPa_per_nm": 17.5, "shear_modes_per_cm": [13.9, 23.2], "gap_between_outermost_nuclei_angstrom": 1.679, "nearest_atoms": "S–S", "nearest_distance_angstrom": 3.36, "work_of_separation_J_per_m2": 0.306, "rigid_pull_angstrom_and_J_per_m2": [[-0.3605, 0.0775], [-0.1805, 0.0158], [-0.0005, 0.0], [0.1795, 0.0105], [0.3595, 0.0347], [0.5395, 0.065], [0.7195, 0.0966], [0.8995, 0.127], [1.0795, 0.1548]], "one_layer_as_it_lies_in_the_joint": {"method": "HSE06 plus r²SCAN's spin–orbit shift", "band_gap_eV": 1.87}, "bilayer": {"method": "HSE06 plus r²SCAN's spin–orbit shift", "band_gap_eV": 1.89}}, "structure_before_relaxing": {"lattice_angstrom": [[6.5064, 0.0, 0.0], [-5.6328, 11.9238, 0.0], [0.0, 0.0, 25.92]], "symbols": ["Ag", "S", "S", "S", "S", "P", "Bi", "P", "P", "S", "S", "S", "P", "S", "S", "Ag", "Bi", "S", "S", "S", "Ag", "S", "S", "S", "S", "P", "Bi", "P", "P", "S", "S", "S", "P", "S", "S", "Ag", "Bi", "S", "S", "S"], "positions_angstrom": [[0.434, 6.582, 10.919], [-1.047, 8.249, 12.12], [-0.547, 4.035, 11.255], [-0.774, 6.578, 8.55], [2.909, 6.099, 11.239], [-2.707, 7.973, 11.015], [3.97, 4.345, 9.317], [0.847, 3.072, 10.092], [-2.141, 8.067, 8.817], [-4.074, 9.462, 11.283], [1.251, 3.909, 8.312], [2.536, 2.723, 11.21], [-0.062, 1.044, 9.74], [2.706, 7.791, 7.712], [-1.25, 9.941, 8.594], [1.225, 9.458, 8.914], [-2.311, 11.695, 10.516], [4.755, 1.393, 8.623], [1.332, 0.082, 8.577], [6.041, 0.208, 11.52], [1.219, 10.698, 17.006], [5.371, 0.442, 18.208], [0.238, 8.151, 17.343], [0.011, 10.694, 14.637], [-2.812, 10.216, 17.326], [3.711, 0.166, 17.103], [-1.752, 8.461, 15.404], [1.632, 7.189, 16.18], [4.277, 0.26, 14.905], [2.344, 1.655, 17.37], [2.036, 8.025, 14.4], [-3.185, 6.84, 17.297], [0.723, 5.16, 15.828], [-3.016, 11.907, 13.8], [5.168, 2.133, 14.681], [1.137, 1.651, 15.001], [4.107, 3.888, 16.603], [-0.966, 5.509, 14.71], [2.117, 4.198, 14.665], [0.32, 4.324, 17.608]], "layer": [0, 0, 0, 0, 0, 0, 0, 0, 0, 0, 0, 0, 0, 0, 0, 0, 0, 0, 0, 0, 1, 1, 1, 1, 1, 1, 1, 1, 1, 1, 1, 1, 1, 1, 1, 1, 1, 1, 1, 1]}, "structure": {"lattice_angstrom": [[6.4334, -0.0035, 0.0], [-5.576, 11.7015, 0.0], [0.0, 0.0, 25.92]], "symbols": ["Ag", "S", "S", "S", "S", "P", "Bi", "P", "P", "S", "S", "S", "P", "S", "S", "Ag", "Bi", "S", "S", "S", "Ag", "S", "S", "S", "S", "P", "Bi", "P", "P", "S", "S", "S", "P", "S", "S", "Ag", "Bi", "S", "S", "S"], "positions_angstrom": [[0.47, 6.512, 10.907], [-1.003, 8.186, 12.121], [-0.52, 3.932, 11.391], [-0.827, 6.384, 8.602], [2.897, 5.964, 11.436], [-2.674, 7.829, 11.081], [3.922, 4.258, 9.569], [0.827, 2.982, 10.169], [-2.225, 7.843, 8.87], [-4.069, 9.28, 11.354], [1.234, 3.859, 8.433], [2.482, 2.591, 11.323], [-0.07, 0.991, 9.744], [2.546, 7.515, 7.852], [-1.323, 9.698, 8.588], [1.071, 9.129, 9.107], [-2.325, 11.429, 10.508], [4.684, 1.372, 8.645], [1.305, 0.031, 8.582], [5.974, 0.138, 11.512], [1.334, 10.645, 16.814], [5.436, 0.557, 18.068], [0.244, 8.045, 17.338], [0.041, 10.498, 14.567], [-2.705, 10.08, 17.333], [3.773, 0.233, 17.05], [-1.703, 8.348, 15.412], [1.618, 7.085, 16.176], [4.223, 0.248, 14.839], [2.375, 1.692, 17.318], [2.007, 7.935, 14.408], [-3.135, 6.704, 17.275], [0.721, 5.094, 15.751], [-3.024, 11.592, 13.8], [5.085, 2.109, 14.484], [1.078, 1.564, 15.013], [4.059, 3.815, 16.352], [-0.934, 5.485, 14.598], [2.068, 4.144, 14.529], [0.314, 4.218, 17.488]], "layer": [0, 0, 0, 0, 0, 0, 0, 0, 0, 0, 0, 0, 0, 0, 0, 0, 0, 0, 0, 0, 1, 1, 1, 1, 1, 1, 1, 1, 1, 1, 1, 1, 1, 1, 1, 1, 1, 1, 1, 1]}, "run_times": ["r²SCAN+rVV10 relaxation of the lattice in the DFT code, 2 runs (40 atoms): 1,112 to 1,258 s each on 16 vCPUs (AMD EPYC, Intel Xeon).", "r²SCAN+rVV10 relaxation, 3 runs (20 to 40 atoms): 52 to 832 s each on 16 vCPUs (AMD EPYC).", "r²SCAN+rVV10 single points, 34 runs (40 atoms): 123 to 1,273 s each on 16 vCPUs (AMD EPYC, Intel Xeon).", "r²SCAN+rVV10 band edges, 4 runs (20 to 40 atoms): 20 to 212 s each on 16 vCPUs (AMD EPYC, Intel Xeon).", "r²SCAN spin–orbit band edges, 2 runs (20 to 40 atoms): 127 to 1,572 s each on 60 vCPUs (AMD EPYC, Intel Xeon).", "HSE06 band edges, 2 runs (20 to 40 atoms): 163 to 1,251 s each on 16 vCPUs (AMD EPYC)."]}